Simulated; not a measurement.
{"formula": "NbCoPd", "space_group": "Cmcm", "property": "magnetic ground state among collinear orders", "method": {"name": "r²SCAN", "program": "dft", "known_error": "On metals of V to Ni other than oxides and halides in our tests, it told rightly whether a magnet has a net moment or is an antiferromagnet in 82 of 96, made strong magnets' net moments 14% too large on average, and gave moments to 13 of 22 that have no magnetic order. Its competing phases and elements may have used any of our builds. Put on one zero, their energies agreed within 0.13 meV per atom in nine of ten, but about one magnetic run in fifty ended in another state."}, "notes": ["The moments are spins alone, and a site's is that within a sphere whose radius is about 0.4 of its atom's shortest bond.", "r²SCAN puts the magnetic metals Cr, Fe and Co too low in energy beside many of their compounds, so one that has been made can seem unstable, most of all where that element is among its competing phases.", "Plain r²SCAN's moments in the antiferromagnetic metals that we tested were about right where the measured ones are large, but 1 to 2 μB too high where those are about 2 μB or less. Plain r²SCAN also gives moments, small or large, to many metals that have no magnetic order."], "caution": "Some of these results are doubtful; see the notes after them.", "structure": {"cell": {"a": 3.031, "b": 13.263, "c": 4.305}, "sites": [["Nb", "4c", 0, 0.095, 0.25], ["Co", "4c", 0, 0.4408, 0.25], ["Pd", "4c", 0, 0.7743, 0.25]], "relaxed_in": "r²SCAN", "starting_structure": "a calculated one from the Alexandria database"}, "values": {"magnetic_order": "antiferromagnetic", "kind_of_order_is_decided_in_this_method": true, "net_moment_μB_per_formula_unit": 0.0, "site_moments_μB": {"Nb": [0.09, -0.09], "Co": [1.43, -1.43]}, "list_of_orders": [{"order": "the ground state's order (spins opposed in all of the Co–Co pairs at 2.63 Å, none at 3.00 Å, all at 5.78 Å and none at 6.84 Å)", "energy_meV_per_magnetic_atom": -94}, {"order": "spins opposed in all of the Co–Co pairs at 2.63 Å, none at 3.00 Å, none at 5.78 Å and all at 6.84 Å", "energy_meV_per_magnetic_atom": -80}, {"order": "spins opposed in half of the Co–Co pairs at 2.63 Å, none at 3.00 Å, half at 5.78 Å and none at 6.84 Å", "energy_meV_per_magnetic_atom": -44}, {"order": "spins opposed in all of the Co–Co pairs at 2.63 Å, all at 3.00 Å, half at 5.78 Å and half at 6.84 Å", "energy_meV_per_magnetic_atom": -39}, {"order": "parallel spins (1.0 μB on Co)", "energy_meV_per_magnetic_atom": 0}]}, "ground_state": {"method": "r²SCAN", "program": "dft", "energy_above_hull_meV_per_atom": 26}, "notes_on_the_results": {"notes": ["By their coarse meshes of k-points, the list's energies can be several meV off.", "Spins are opposed in all of the Co–Co pairs at 2.66 Å and in none at 3.03 Å. The spins form alternating (001) layers, 2.2 Å apart.", "This is the lowest state found from ten collinear starts. The list's distances and energies, per Co, are from rougher runs with fewer k-points, on the structure relaxed from parallel spins. With the two compared states relaxed and with the full k-points, this state lies 100 meV per Co below parallel spins. The list leaves out further states, from −37 up."]}}